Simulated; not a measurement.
{"formula": "TiB2", "space_group": "P6/mmm", "property": "a first look at the mean thermal expansion and, from orthorhombic up, each axis's", "method": {"name": "quasi-harmonic phonons in a learned potential, starting from the crystal as relaxed in r²SCAN", "program": "the learned potential PET-OMat", "settings": {"potential": "PET-OMat"}, "run_in": "PET-OMat", "by_quantity": ["bulk modulus: PET-OMat, Reuss's bound at 300 K, on a structure that the potential relaxed and DFT didn't", "Grüneisen parameter: PET-OMat, quasi-harmonic to first order, on a structure that the potential relaxed and DFT didn't, at 300 K", "heat capacity: PET-OMat, quasi-harmonic to first order, at constant pressure, on a structure that the potential relaxed and DFT didn't, at 300 K", "linear thermal expansion: PET-OMat, quasi-harmonic to first order, on a structure that the potential relaxed and DFT didn't, at 300 K; a mean over directions", "mean linear thermal expansion: PET-OMat, quasi-harmonic to first order, on a structure that the potential relaxed and DFT didn't; a mean over directions"], "in_general": "The potential, not DFT, relaxes the crystal, whose phonons are calculated with it pulled and pushed. Grüneisen's relation gives the expansion, at the volume of 0 K. A potential's phonons can change erratically with strain. Which axis expands most is often wrong. The potential gives the forces and stresses. Our own scripts relax the crystal and take its compliance and force constants by finite differences, phonopy interpolates those, and the scripts sum over the modes.", "caveats": ["This first-order formula was chosen here over the full quasi-harmonic one because it matched measured expansions better, and this crystal may have been among those compared."]}, "caution": "Some of these results are doubtful; see the notes after them.", "structure": {"cell": {"a": 3.025, "c": 3.222}, "sites": [["Ti", "1a", 0, 0, 0], ["B", "2d", "1/3", "2/3", 0.5]], "relaxed_in": "r²SCAN", "starting_structure": "a measured one from the Crystallography Open Database"}, "values": {"mean_linear_thermal_expansion_at_300_K_by_a_learned_potential_in_10⁻⁶/K": 5.2, "mean_linear_thermal_expansion_from_300_to_1000_K_by_a_learned_potential_in_10⁻⁶/K": 7.2, "mean_Grüneisen_parameter_at_300_K_by_a_learned_potential": 1.31, "thermal_pressure_coefficient_at_300_K_by_a_learned_potential_in_MPa/K": 3.76, "Reuss_bulk_modulus_at_300_K_by_a_learned_potential_in_GPa": "239.6 (and 242.5 at 0 K without vibrations)", "heat_capacity_at_constant_pressure_at_300_K_by_a_learned_potential_in_J/(K·mol_of_atoms)": 15.1, "thermal_expansion_along_a_at_300_K_by_a_learned_potential_in_10⁻⁶/K": 4.0, "thermal_expansion_along_b_at_300_K_by_a_learned_potential_in_10⁻⁶/K": 4.0, "thermal_expansion_along_c_at_300_K_by_a_learned_potential_in_10⁻⁶/K": 7.7}, "notes_on_the_results": {"notes": ["Thermal expansion, quasi-harmonic to first order, in the learned potential PET-OMat, which learned PBE. The potential itself relaxed the crystal, to 8.57 Å³ per atom, and every value here is for that structure, which DFT didn't relax. The phonons are on a dense mesh, with the crystal pulled and pushed a little. The axes are those of its cell in P6/mmm, with a = 3.03 and c = 3.23 Å. The values along them are very unsure: the length of our pulls alone can part two equivalent directions by 10 × 10⁻⁶/K, as it did when hcp Zr was treated as orthorhombic. It leaves out electrons, spins, defects, melting and other changes of phase, and any anharmonicity beyond the modes' shift with strain.", "At 300 K the mean linear coefficient is 5.2 × 10⁻⁶/K: 4.0 across c and 7.7 along c. The mean coefficient is 1.0 at 100 K, 3.5 at 200 K, 6.3 at 400 K, 6.9 at 500 K, 7.6 at 700 K, 8.0 at 1000 K and 8.2 at 1300 K, and averages 7.2 from 300 to 1000 K. The modes and the stiffness are kept as at 0 K, so a real crystal's coefficient usually rises further when hot.", "At 300 K the coefficient is the mean Grüneisen parameter, 1.31, times the heat capacity, 2.88 J/(K cm³), over three times the bulk modulus, 240.2 GPa by Reuss's bound, all at the volume that zero-point motion gives at 0 K. The first two multiply to the thermal pressure coefficient, by which the pressure rises at fixed volume: 3.76 MPa/K.", "The lowest third of the modes, at 287 cm⁻¹ on average and with 94% of their kinetic energy on Ti, have a Grüneisen parameter of 1.50, and add 2.8 × 10⁻⁶/K to the mean coefficient. For the middle third (528 cm⁻¹, 94% on B) those are 1.11 and 1.5, and for the highest (785 cm⁻¹, 100% on B) 1.17 and 0.9.", "If the cell were held, the thermal pressure would grow by 3.50 across c and 4.12 along c, in MPa/K. The compliances that turn that into strain, at the volume of 0 K, are S₁₁ + S₁₂ = 1.53, S₁₃ = −0.34 and S₃₃ = 2.45 per TPa.", "Zero-point motion changes the static crystal's volume by +0.95%, and warming to 300 K by a further +0.21%. That takes the bulk modulus from the static crystal's 242.5 GPa to 239.6. The heat capacity at 300 K is 15.0 J/(K·mol of atoms) at constant volume, and 15.1 at constant pressure."], "on_the_method": {"caveats": ["The phonons are on a dense mesh, with the crystal pulled and pushed a little. The axes are those of its cell in P6/mmm, with a = 3.03 and c = 3.23 Å. The values along them are very unsure: the length of our pulls alone can part two equivalent directions by 10 × 10⁻⁶/K, as it did when hcp Zr was treated as orthorhombic. It leaves out electrons, spins, defects, melting and other changes of phase, and any anharmonicity beyond the modes' shift with strain."]}}, "run_times": {"this_calculation": ["The learned potential PET-OMat, relaxation (3 atoms): 7 s on 4 vCPUs (AMD EPYC).", "The learned potential PET-OMat, relaxation, and quasi-harmonic phonons in supercells (3-atom unit cell): 44 s on 4 vCPUs (AMD EPYC).", "Together these used 3.4 vCPU-minutes."]}}